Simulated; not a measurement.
{"formula": "Y5O4F7", "space_group": "Aea2", "property": "Bader charges", "method": {"name": "r²SCAN, with Bader's analysis of the density", "program": "our DFT code", "known_error": "In our tests on over 100 crystals, our DFT code's and VASP's mean charges of an element differed by 0.01 e in the median, and by about 0.3 e at most, in perchlorates, where our DFT code's match a calculation with all the electrons."}, "notes": ["A Bader charge is not an oxidation state: in a salt it's usually smaller, and in an alloy it also counts how the atoms share the space.", "Our own script averages the atoms' charges, and gives any maximum of the density on a bond between two like atoms of a non-metal or metalloid to those atoms.", "The remaining notes are on the crystal's structure and ground state.", "The gap in r²SCAN is typically 20 to 30% too narrow, by our tests."], "values": {"mean_charges_e": {"Y": 2.31, "O": -1.43, "F": -0.84}, "mean_basin_volumes_Å3": {"Y": 12.1, "O": 14.1, "F": 12.9}}, "structure": {"cell": {"a": 10.83, "b": 27.65, "c": 5.541}, "sites": [["Y", "8b", 0.1032, 0.0497, 0], ["Y", "8b", 0.1036, 0.3525, 0.4427], ["Y", "8b", 0.1045, 0.4506, 0.9937], ["Y", "8b", 0.1081, 0.1483, 0.4708], ["Y", "8b", 0.1122, 0.2486, 0.0206], ["O", "4a", 0, 0, 0.2587], ["O", "4a", 0, 0, 0.7585], ["O", "8b", 0.0127, 0.3972, 0.7192], ["O", "8b", 0.0138, 0.1002, 0.7165], ["O", "8b", 0.0172, 0.2025, 0.741], ["F", "8b", 0.0263, 0.2999, 0.7418], ["F", "8b", 0.192, 0.2436, 0.3946], ["F", "8b", 0.1962, 0.1704, 0.0976], ["F", "8b", 0.2123, 0.3234, 0.0915], ["F", "8b", 0.2292, 0.4113, 0.3172], ["F", "8b", 0.2274, 0.0866, 0.339], ["F", "8b", 0.2476, -0.0011, 0.1542]], "relaxed_in": "r²SCAN", "starting_structure": "a calculated one from the Materials Project"}, "ground_state": {"method": "r²SCAN", "program": "our DFT code", "energy_above_hull_meV_per_atom": 13, "magnetic_order": "none"}, "run_times": {"this_property": ["Our DFT code, r²SCAN single point with Bader charges (64 atoms, 60 k-points): 56 s on 16 vCPUs (AMD EPYC)."]}}